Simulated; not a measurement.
{"formula": "Ta5Nb4Fe", "space_group": "P4/mmm", "property": "surface energy and work function", "of": {"face": "(0 0 1)", "terminations": ["Nb, with Ta at 1.68 Å, Nb at 3.36 Å, Ta at 5.06 Å, Nb at 6.70 Å, Ta at 8.37 Å and Fe at 9.85 Å beneath it as cut", "Ta, with Nb at 1.64 Å, Ta at 3.32 Å and Fe at 4.80 Å beneath it as cut"]}, "method": {"name": "r²SCAN on a slab", "program": "dft", "known_error": "In our r²SCAN tests on four faces of Fe and Ni, work functions were 0.25 to 1.0 eV too low, and Fe's mean surface energy matched measurement; other magnets' are untested."}, "notes": ["The slab was started in the crystal's magnetic order, and no other was tried at the face.", "The surface stress is rough: in our test on one face of a metal, it went from 0.8 to 1.9 N/m with the mesh and the thickness.", "The moments are sizes, for each element's outermost atoms, however deep those lie. Each is within a sphere whose radius is about 0.4 of its atom's shortest bond, so a change in that bond at the face changes the value by that alone.", "The cut breaks 37.7 Ta–Nb (2.86 Å), 9.4 Nb–Nb (3.34 Å) and 9.4 Ta–Ta (3.38 Å) bonds per nm², for the two new faces together.", "The slab's two sides differ, so its energy and stress are their means, and any pair of numbers is in the order of the terminations.", "The slab is bare and stoichiometric. A learned potential (PET-OMat) chose its cut and starting positions, from which r²SCAN relaxed it, with its middle held. A reconstruction may have been missed, and no other thickness was tried.", "The values leave out spin–orbit coupling.", "The remaining notes are on the crystal's structure and ground state.", "r²SCAN puts the magnetic metals Cr, Fe and Co too low in energy beside many of their compounds, so one that has been made can seem unstable, most of all where that element is among its competing phases.", "r²SCAN can give a metal moments that are too large, or that the real one lacks, and can choose the wrong order."], "caution": "The crystal's structure or ground state is in some doubt; see the notes after the results.", "values": {"mean_surface_energy_J_per_m2": 2.57, "work_function_eV": [3.72, 3.68], "mean_tensile_surface_stress_averaged_over_directions_N_per_m": 0.8, "outer_atoms_move_out_from_slab_middle_A": [{"Nb": -0.14}, {"Ta": -0.21}], "moment_within_spheres_of_topmost_atoms_μB": [{"Fe": 1.94}, {"Fe": 2.06}], "their_moment_within_spheres_in_the_crystal_μB": [{"Fe": 1.95}, {"Fe": 1.95}]}, "structure": {"cell": {"a": 3.256, "c": 16.347}, "sites": [["Ta", "1a", 0, 0, 0], ["Ta", "2g", 0, 0, 0.2067], ["Ta", "2g", 0, 0, 0.4095], ["Nb", "2h", 0.5, 0.5, 0.1026], ["Nb", "2h", 0.5, 0.5, 0.3071], ["Fe", "1d", 0.5, 0.5, 0.5]], "relaxed_in": "r²SCAN", "starting_structure": "a calculated one from the Alexandria database", "slab": {"atoms": 20, "thickness_A": 32.7, "surface_cell": {"a": 3.26, "b": 3.26, "gamma": 90.0}}}, "ground_state": {"method": "r²SCAN", "program": "dft", "energy_above_hull_meV_per_atom": 38, "magnetic_order": "antiferromagnetic", "kind_of_order_is_decided_in_this_method": false}, "notes_on_the_results": {"notes": ["Another cut of this face gives 2.62 J/m², as the mean of its two sides.", "The remaining notes are on the crystal's structure and ground state.", "The magnetic order is undecided, since the lowest states are too close to rank with confidence."]}, "run_times": {"this_property": ["The learned potential PET-OMat, first guess at the structure, which DFT may not use (20 atoms): 7 s on 4 vCPUs (AMD EPYC).", "The learned potential PET-OMat, screening and relaxations of candidate slabs, 4 runs: from 37 s (at most 96 atoms, 1 face) to 83 s (at most 96 atoms, 7 faces) on 16 vCPUs (Intel Xeon), summing to 3.8 min.", "r²SCAN relaxation in a fixed cell, 4 runs (spin-polarised, cell with vacuum): from 40 s (20 atoms, 144 k-points, 4 steps) to 7.0 min (80 atoms, 24 k-points, 5 steps) on 16 vCPUs, summing to 13 min.", "r²SCAN single point, 7 runs (spin-polarised): from 41 s (20 atoms, 289 k-points, cell with vacuum) to 7.6 min (100 atoms, 24 k-points, cell with vacuum) on 16 vCPUs, summing to 18 min.", "Together these used 9.3 vCPU-hours.", "These runs were for 4 cuts of its faces together."]}}